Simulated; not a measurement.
{"material": "amorphous SiO₂/largely crystalline HfO₂ with an oxide layer of 75% Ga and 25% Nd", "family": "dipole layers between amorphous silica and largely crystalline hafnia", "design": {"dopant": "Ga", "codopant": "Nd", "share": 25}, "added_cations_1e14_per_cm2": {"Ga": 5.44, "Nd": 1.81}, "method": "Learned potentials made this structure. NEP89 quenched the two films, and PET-MAD relaxed them, and then, with every mass set to 25 u, melted the middle of the stack at 5000 K, held it at 3200 K for 4.5 ps, cooled it to 1400 K in 9 ps and then to 100 K, and relaxed it. r²SCAN in our DFT code at 500 eV (PAW, Γ point, dipole correction) then relaxed it for up to 12 steps, towards 0.12 eV/Å. Atoms tagged 0 stayed where the potentials put them, and those tagged 2 moved as one body. The undoped stacks' and crystalline oxides' values were calculated beforehand in our DFT code, with the same PAW files. A threshold shift is the vacuum step of a blank, which is the same stack with a layer of HfO₂, less this stack's. The learned potential is poor for open 4f shells, so it melted La in place of Nd, and only the DFT relaxation tells the two apart. There Nd is trivalent, with its 4f electrons held in the core, so their levels are left out of the gap.", "check_against_measurements": "This method missed its check: for six elements, differences between mean shifts were 0.32 V off, where 0.25 was allowed and predicting no change gives 0.44. That supports a large change's direction, and not its size. The other quantities are unchecked. No measured shift was compared for Ga. No measured shift was compared for Nd.", "limits": "There is no silicon channel, gate metal or fixed charge, and the layer was put at the interface by hand. The potentials have no explicit long-range electrostatics. PET-MAD's energies favour large dipoles more than r²SCAN's do, so it probably exaggerates differences between layers. The slab's free faces can set its gap. The melt's height is fixed by an assumed volume for each oxide, which the added thickness mostly repeats.", "note": "This is one small glass. Its step scatters from glass to glass by 0.6 to 1.2 V, depending on the layer, so only the mean of many is a prediction. A state's shares are as our DFT code divides it among the atoms, and another division would give other shares.", "caution": "Some of these results are doubtful; see the notes after them.", "zero_of_the_shifts": "The blank only adds HfO₂ to HfO₂, which should shift nothing, yet its vacuum step lies 0.26 ± 0.05 V from that of the stack with no layer, for an unknown cause. So the zero of these shifts is unsure by about that much, and those from the blank were mostly more negative than the measured ones. This layer's mean shift is negative from the blank and positive from the stack with no layer, so the calculation doesn't show which way it moves a threshold.", "threshold_shift_of_all_cells_V": {"mean": -0.177, "standard_error": 0.075, "cells": 128, "mean_from_the_stack_with_no_layer": 0.088}, "r2SCAN": {"vacuum_step_hafnia_less_silica_eV": -0.829, "slab_gap_eV": 3.505, "highest_filled_state_shares": {"O": 0.96, "Si": 0.0, "Hf": 0.04, "Nd": 0.0, "Ga": 0.0}, "lowest_empty_state_shares": {"O": 0.59, "Si": 0.06, "Hf": 0.06, "Nd": 0.02, "Ga": 0.27}, "threshold_shift_V": -0.447, "largest_force_left_eV_per_angstrom": 0.099, "dopants": {"Ga": {"effective_coordination_number": 4.11, "oxygen_bond_angstrom": 1.861, "share_of_its_oxygens_on_Si": 0.5, "share_of_its_oxygens_on_Hf": 0.55}, "Nd": {"effective_coordination_number": 5.58, "oxygen_bond_angstrom": 2.425, "share_of_its_oxygens_on_Si": 0.23, "share_of_its_oxygens_on_Hf": 0.92}}, "Si_O_Si_bridges": 40, "oxygens_on_one_Si": 16, "O_O_bonds": 0}, "structure_from_the_learned_potentials": {"cell_angstrom": [10.5, 10.5, 29.0], "elements": "O O O O O O Si O Si Si Si O O O O O Si Si Si O O O O O O Si Si Si O O O Si O O O O Si O O O O Si O O O O Si Si O O Si Si O O Si O O O O O Si Si Si Si O O O Si O O O Si O O Hf O O Hf Hf Hf O O O Hf O O O O Hf O O O Hf O O Hf O O O O Hf O Hf O O Hf O O O O O O Hf Hf Hf O Hf Hf O O O Hf Hf O Hf O O O Hf O Hf O O O O O O O O Hf Hf O O Hf O Nd O O Nd Ga Ga O O O O Ga Ga O Ga Ga O O O O", "tags": "01000110010010111010110110011101111010000110111101110000110000011010101022221112112112212212212122211122122221112211111112221112121121212122221111111111111111111111", "positions_angstrom": [[2.609, 7.785, 8.37], [7.837, 4.729, 11.628], [5.663, 5.964, 8.587], [4.306, 8.141, 6.422], [8.296, 1.01, 6.258], [6.693, 8.24, 12.009], [9.382, 2.006, 11.227], [8.242, 5.737, 7.582], [5.286, 4.387, 8.521], [8.936, 5.192, 12.741], [10.488, 8.053, 6.536], [6.395, 3.799, 7.511], [4.016, 1.796, 12.978], [2.153, 3.563, 5.802], [5.739, 3.804, 10.029], [1.338, 9.68, 9.523], [5.073, 2.881, 13.645], [8.825, 5.439, 6.095], [1.275, 8.124, 9.193], [3.838, 4.085, 7.859], [5.008, 0.628, 10.686], [3.035, 1.308, 16.178], [0.274, 1.742, 6.092], [10.185, 3.193, 10.435], [7.641, 10.237, 13.495], [6.728, 1.001, 6.589], [0.624, 3.317, 6.336], [3.482, 5.594, 13.283], [7.704, 7.094, 9.84], [10.051, 0.616, 10.776], [6.477, 1.127, 8.216], [5.887, 0.098, 9.378], [9.003, 4.282, 14.033], [7.84, 2.24, 10.745], [5.52, 2.552, 15.178], [6.797, 8.0, 7.606], [0.947, 3.232, 9.386], [1.538, 8.068, 6.018], [9.853, 0.628, 8.286], [2.889, 5.972, 6.346], [6.051, 10.086, 6.165], [5.616, 3.008, 16.776], [1.518, 1.714, 9.322], [4.785, 4.361, 5.442], [2.891, 9.961, 12.044], [10.372, 5.57, 11.974], [4.238, 0.383, 12.125], [0.456, 0.495, 9.458], [9.567, 6.902, 5.798], [1.992, 4.265, 9.966], [6.468, 9.171, 13.309], [7.714, 8.446, 10.745], [9.976, 4.324, 5.766], [4.895, 9.647, 8.486], [7.15, 6.618, 8.399], [6.222, 2.207, 5.605], [8.709, 6.755, 13.285], [1.127, 7.308, 10.596], [7.487, 4.775, 5.333], [0.604, 3.731, 7.89], [3.409, 4.463, 6.325], [5.507, 8.925, 7.168], [6.265, 3.812, 5.891], [6.869, 3.474, 11.173], [7.157, 9.75, 9.948], [0.049, 7.833, 8.187], [9.554, 1.925, 12.831], [2.859, 7.511, 6.786], [9.22, 8.65, 11.271], [9.984, 9.557, 6.187], [0.103, 2.595, 16.758], [9.77, 0.587, 6.679], [8.861, 3.774, 21.653], [1.868, 9.025, 21.66], [7.112, 10.439, 22.139], [3.612, 1.379, 23.667], [9.241, 0.019, 17.905], [3.847, 0.581, 18.017], [1.717, 3.694, 19.673], [5.363, 2.526, 23.241], [2.982, 9.054, 14.932], [3.944, 7.106, 13.749], [3.617, 9.07, 23.619], [9.082, 0.764, 14.334], [3.48, 4.806, 19.928], [1.865, 6.303, 21.851], [7.114, 6.63, 23.663], [4.354, 4.013, 17.049], [7.113, 5.189, 22.137], [1.864, 3.775, 21.656], [9.137, 5.011, 17.971], [5.367, 3.772, 21.654], [3.613, 10.438, 22.142], [7.376, 0.162, 20.008], [8.863, 9.023, 21.657], [4.486, 7.868, 15.863], [0.115, 6.63, 23.665], [5.362, 1.052, 21.853], [7.114, 1.38, 23.663], [1.883, 4.714, 17.884], [8.977, 3.981, 16.02], [4.365, 9.392, 17.098], [8.863, 2.527, 23.238], [3.615, 3.821, 23.613], [0.175, 10.261, 20.022], [1.866, 7.774, 23.243], [1.864, 1.053, 21.852], [0.113, 1.381, 23.665], [3.616, 6.628, 23.663], [5.386, 6.68, 17.454], [8.732, 8.79, 15.464], [5.442, 1.746, 17.81], [0.114, 10.44, 22.141], [3.614, 5.189, 22.137], [7.269, 5.981, 18.107], [10.418, 8.06, 18.727], [3.697, 5.747, 18.153], [0.332, 6.075, 18.069], [7.842, 7.787, 18.6], [2.073, 5.142, 13.997], [1.087, 7.716, 13.455], [5.364, 7.775, 23.239], [1.864, 2.526, 23.241], [0.113, 9.071, 23.616], [8.709, 9.31, 19.56], [6.262, 8.151, 14.62], [8.39, 2.07, 15.496], [8.864, 1.05, 21.85], [1.788, 8.927, 19.539], [5.362, 9.024, 21.654], [10.117, 9.082, 16.749], [10.323, 2.595, 19.58], [5.364, 6.301, 21.848], [1.557, 10.02, 17.633], [7.111, 9.072, 23.613], [3.086, 6.448, 16.185], [7.114, 3.823, 23.615], [0.267, 5.121, 15.947], [0.111, 3.822, 23.612], [0.114, 5.19, 22.138], [8.864, 7.775, 23.242], [8.865, 6.302, 21.851], [0.411, 5.246, 19.96], [0.369, 1.296, 18.251], [7.786, 5.88, 16.011], [2.161, 3.502, 15.893], [3.239, 5.763, 11.729], [3.37, 10.181, 19.785], [7.885, 2.796, 19.647], [2.758, 8.533, 13.168], [1.572, 5.548, 11.082], [4.44, 4.378, 13.77], [2.454, 7.203, 18.839], [6.256, 2.963, 12.583], [7.039, 3.703, 17.224], [10.276, 7.516, 12.145], [2.091, 10.361, 15.746], [5.103, 9.989, 13.176], [7.938, 7.265, 14.902], [1.329, 6.471, 15.062], [0.68, 7.481, 16.429], [7.074, 4.984, 19.834], [0.302, 10.463, 15.297], [2.296, 1.996, 18.652]]}, "structure_after_r2SCAN": {"cell_angstrom": [10.5, 10.5, 29.0], "elements": "O O O O O O Si O Si Si Si O O O O O Si Si Si O O O O O O Si Si Si O O O Si O O O O Si O O O O Si O O O O Si Si O O Si Si O O Si O O O O O Si Si Si Si O O O Si O O O Si O O Hf O O Hf Hf Hf O O O Hf O O O O Hf O O O Hf O O Hf O O O O Hf O Hf O O Hf O O O O O O Hf Hf Hf O Hf Hf O O O Hf Hf O Hf O O O Hf O Hf O O O O O O O O Hf Hf O O Hf O Nd O O Nd Ga Ga O O O O Ga Ga O Ga Ga O O O O", "tags": "01000110010010111010110110011101111010000110111101110000110000011010101022221112112112212212212122211122122221112211111112221112121121212122221111111111111111111111", "positions_angstrom": [[2.609, 7.785, 8.37], [7.81, 4.868, 11.506], [5.663, 5.964, 8.587], [4.306, 8.141, 6.422], [8.296, 1.01, 6.258], [6.669, 8.392, 11.973], [9.393, 2.121, 11.198], [8.242, 5.737, 7.582], [5.286, 4.387, 8.521], [8.873, 5.374, 12.633], [10.488, 8.053, 6.536], [6.395, 3.799, 7.511], [3.994, 2.067, 12.84], [2.153, 3.563, 5.802], [5.71, 3.82, 10.021], [1.339, 9.736, 9.47], [5.062, 3.143, 13.518], [8.825, 5.439, 6.095], [1.276, 8.18, 9.165], [3.838, 4.085, 7.859], [4.972, 0.78, 10.594], [2.938, 1.721, 15.985], [0.274, 1.742, 6.092], [10.216, 3.29, 10.413], [7.503, 10.568, 13.284], [6.728, 1.001, 6.589], [0.624, 3.317, 6.336], [3.52, 5.875, 13.167], [7.68, 7.146, 9.833], [10.078, 0.723, 10.79], [6.477, 1.127, 8.216], [5.854, 0.14, 9.36], [8.833, 4.486, 13.93], [7.87, 2.349, 10.666], [5.419, 2.874, 15.077], [6.797, 8.0, 7.606], [0.984, 3.288, 9.388], [1.538, 8.068, 6.018], [9.853, 0.628, 8.286], [2.889, 5.972, 6.346], [6.051, 10.086, 6.165], [5.497, 3.402, 16.644], [1.535, 1.765, 9.325], [4.785, 4.361, 5.442], [2.778, 10.266, 11.929], [10.355, 5.685, 11.94], [4.155, 0.635, 12.015], [0.461, 0.555, 9.463], [9.567, 6.902, 5.798], [2.022, 4.336, 9.962], [6.393, 9.436, 13.175], [7.695, 8.526, 10.702], [9.976, 4.324, 5.766], [4.895, 9.647, 8.486], [7.15, 6.618, 8.399], [6.222, 2.207, 5.605], [8.686, 6.953, 13.151], [1.101, 7.393, 10.565], [7.487, 4.775, 5.333], [0.604, 3.731, 7.89], [3.409, 4.463, 6.325], [5.507, 8.925, 7.168], [6.265, 3.812, 5.891], [6.89, 3.558, 11.126], [7.133, 9.822, 9.915], [0.049, 7.833, 8.187], [9.532, 2.133, 12.798], [2.859, 7.511, 6.786], [9.21, 8.77, 11.164], [9.984, 9.557, 6.187], [0.011, 2.976, 16.58], [9.77, 0.587, 6.679], [8.722, 4.267, 21.447], [1.729, 9.518, 21.454], [6.972, 10.932, 21.932], [3.472, 1.872, 23.461], [9.157, 0.401, 17.664], [3.736, 0.996, 17.84], [1.599, 4.13, 19.487], [5.224, 3.019, 23.035], [2.9, 9.399, 14.769], [3.925, 7.414, 13.61], [3.477, 9.563, 23.412], [8.934, 0.994, 14.275], [3.353, 5.237, 19.74], [1.725, 6.796, 21.644], [6.975, 7.123, 23.456], [4.235, 4.423, 16.865], [6.974, 5.682, 21.931], [1.724, 4.268, 21.45], [9.024, 5.359, 17.832], [5.227, 4.265, 21.448], [3.473, 10.931, 21.936], [7.284, 0.668, 19.785], [8.724, 9.516, 21.45], [4.428, 8.275, 15.714], [-0.025, 7.123, 23.459], [5.222, 1.545, 21.647], [6.974, 1.873, 23.457], [1.766, 5.156, 17.713], [8.876, 4.28, 15.899], [4.279, 9.827, 16.912], [8.723, 3.02, 23.032], [3.475, 4.314, 23.406], [0.046, 10.715, 19.809], [1.726, 8.267, 23.036], [1.724, 1.546, 21.646], [-0.027, 1.874, 23.459], [3.476, 7.121, 23.457], [5.289, 7.098, 17.292], [8.742, 9.179, 15.198], [5.308, 2.171, 17.7], [-0.026, 10.933, 21.935], [3.474, 5.682, 21.93], [7.165, 6.41, 17.93], [10.318, 8.477, 18.545], [3.592, 6.186, 17.985], [0.186, 6.473, 17.892], [7.746, 8.212, 18.415], [2.166, 5.382, 13.96], [1.072, 7.932, 13.341], [5.225, 8.268, 23.032], [1.724, 3.019, 23.034], [-0.027, 9.564, 23.41], [8.576, 9.784, 19.34], [6.234, 8.492, 14.54], [8.287, 2.345, 15.414], [8.724, 1.543, 21.644], [1.67, 9.349, 19.363], [5.222, 9.517, 21.448], [10.09, 9.454, 16.566], [10.188, 3.021, 19.364], [5.225, 6.794, 21.642], [1.479, 10.418, 17.441], [6.972, 9.565, 23.407], [2.998, 6.878, 16.043], [6.974, 4.316, 23.408], [0.163, 5.463, 15.746], [-0.029, 4.315, 23.406], [-0.026, 5.683, 21.932], [8.725, 8.268, 23.035], [8.725, 6.795, 21.644], [0.289, 5.685, 19.776], [0.264, 1.686, 18.08], [7.744, 6.265, 15.872], [2.061, 3.869, 15.829], [3.198, 6.023, 11.626], [3.231, 10.631, 19.603], [7.838, 3.299, 19.469], [2.709, 8.811, 13.03], [1.545, 5.632, 11.051], [4.57, 4.694, 13.514], [2.38, 7.652, 18.674], [6.322, 3.046, 12.547], [6.929, 4.088, 17.075], [10.268, 7.652, 12.053], [2.045, 10.755, 15.535], [4.979, 10.167, 13.034], [7.922, 7.608, 14.727], [1.3, 6.771, 14.927], [0.582, 7.819, 16.254], [6.944, 5.445, 19.653], [0.254, 10.824, 15.119], [2.174, 2.442, 18.434]]}, "notes_on_the_results": {"known_limit": "Where our DFT code holds a lanthanide's 4f shell in the core, it uses pslibrary's PAW files with an added f projector. That projector was set by agreement with VASP, so a repeat in VASP isn't wholly independent. "}, "run_times": ["melt and quench of 2 cells with the learned potential PET-MAD, 64 runs (164 atoms): 2,640 to 5,559 s each on 4 vCPUs (AMD EPYC, Intel Xeon).", "r²SCAN relaxation in our DFT code, 128 runs (164 atoms): 117 to 1,167 s each on 16 vCPUs (AMD EPYC, Intel Xeon).", "HSE06 single point in our DFT code, 4 runs (164 atoms): 481 to 775 s each on 16 vCPUs (AMD EPYC, Intel Xeon)."]}